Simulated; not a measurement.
{"formula": "Ta3O7F", "space_group": "Cmmm", "property": "surface energy and band edges", "of": {"face": "(0 1 0)", "termination": "O, with Ta at 0.17 Å beneath it as cut"}, "method": {"name": "r²SCAN on a slab, with HSE06 for the band edges that are marked so", "program": "dft", "known_error": "In our tests on ten faces, ionisation energies were on average 0.4 eV off in HSE06 and 0.8 in r²SCAN, and up to 1.1 and 1.7 too low (MgO), and seven faces' affinities 0.3 and 0.4 eV off on average, and up to 0.9 and 1.2; the surface energy is untested."}, "notes": ["The cut breaks 15.5 Ta–O (2.20 Å) bonds per nm², for the two new faces together.", "The slab is bare and stoichiometric. A learned potential (PET-OMat) chose its cut and starting positions, from which r²SCAN relaxed it, with its middle held. A reconstruction may have been missed.", "The values leave out spin–orbit coupling.", "The remaining notes are on the crystal's structure and ground state.", "The gap in r²SCAN is typically 20 to 30% too narrow, by our tests."], "caution": "Some of these results are doubtful; see the notes after them.", "structure": {"cell": {"a": 6.625, "b": 10.353, "c": 3.901}, "sites": [["Ta", "2a", 0, 0, 0], ["Ta", "4i", 0, 0.3162, 0], ["O", "2b", 0.5, 0, 0], ["O", "4j", 0, 0.2998, 0.5], ["O", "8p", 0.1898, 0.1415, 0], ["F", "2d", 0, 0, 0.5]], "relaxed_in": "r²SCAN", "starting_structure": "a calculated one from the Alexandria database", "slab": {"atoms": 33, "thickness_A": 15.5, "surface_cell": {"a": 3.9, "b": 6.62, "gamma": 90.0}}}, "values": {"surface_energy_J_per_m2": 0.96, "ionisation_energy_eV": 6.36, "electron_affinity_eV": 3.83, "ionisation_energy_hse06_eV": 7.01, "electron_affinity_hse06_eV": 3.51, "gap_at_face_eV": 2.52, "tensile_surface_stress_averaged_over_directions_N_per_m": 3.0, "outer_atoms_move_out_from_slab_middle_A": {"O": 0.21}}, "ground_state": {"method": "r²SCAN", "program": "dft", "energy_above_hull_meV_per_atom": 62, "magnetic_order": "none"}, "notes_on_the_results": {"notes": ["The surface energy isn't converged with thickness: a thinner slab gives 0.76 J/m².", "The surface stress isn't converged with thickness: a thinner slab gives 1.0 N/m.", "The remaining notes are on the crystal's structure and ground state.", "The crystal lies 62 meV per atom above another structure of this formula, one from the Materials Project in space group Cmmm too but with its atoms arranged differently."]}, "run_times": {"this_property": ["The learned potential PET-OMat, first guess at the structure, which DFT may not use (11 atoms): 10 s on 4 vCPUs (AMD EPYC).", "The learned potential PET-OMat, screening and relaxations of candidate slabs, 3 runs (at most 128 atoms): from 55 s (1 face) to 13 min (13 faces) on 16 vCPUs (AMD EPYC), summing to 21 min.", "r²SCAN relaxation in a fixed cell, 6 runs (cell with vacuum): from 6 s (22 atoms, 15 k-points, 6 steps) to 2.9 min (176 atoms, 6 k-points, 10 steps) on 16 vCPUs, summing to 5.2 min.", "r²SCAN single point, 8 runs: from 5 s (11 atoms, 96 k-points) to 58 s (44 atoms, 8 k-points, cell with vacuum) on 4 vCPUs, summing to 2.8 min.", "r²SCAN single point, 4 runs (cell with vacuum): from 16 s (66 atoms, 12 k-points) to 85 s (110 atoms, 6 k-points) on 16 vCPUs, summing to 2.9 min.", "r²SCAN single point with band energies, 3 runs (cell with vacuum): from 32 s (66 atoms, 12 k-points, bands at 21 k-points) to 5.0 min (176 atoms, 6 k-points, bands at 17 k-points) on 16 vCPUs, summing to 6.2 min.", "r²SCAN single point with band energies, 2 runs (11 atoms, bands at 1 k-point): 4 s (90 k-points) and 4 s (60 k-points) on 4 vCPUs (AMD EPYC).", "HSE06 single point with band energies (11 atoms, 90 k-points, bands at 3 k-points): 10 s on 16 vCPUs (AMD EPYC).", "HSE06 single point, 3 runs (cell with vacuum): from 25 s (22 atoms, 8 k-points) to 1.9 min (44 atoms, 8 k-points) on 16 vCPUs, summing to 3.8 min.", "Together these used 11 vCPU-hours.", "These runs were for 3 cuts of its faces together."]}}